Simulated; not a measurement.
{"formula": "Pd2ZrIn", "space_group": "Fm-3m", "property": "relaxed structure and ground state", "method": {"name": "PBE", "program": "VASP 6.6.1", "in_general": "The crystal is relaxed with density functional theory in VASP, a plane-wave PAW code, using PBE, a GGA functional, with spin. DFT starts from a learned potential's guess (PET-MAD or PET-OMat) where that lies near the starting structure, and from the starting structure too where the guess goes far. A few collinear magnetic orders are tried wherever a moment survives, and the relaxation keeps the starting symmetry unless such an order lowers it. All this is at 0 K, for perfectly ordered crystals, without zero-point energy, spin–orbit coupling, a Hubbard U or long-range dispersion forces. VASP gives the energies, forces and stresses, and our own optimiser moves the atoms and the cell, with the stress corrected for the finite cutoff."}, "structure": {"cell": {"a": 6.627}, "sites": [["Pd", "8c", 0.25, 0.25, 0.25], ["Zr", "4a", 0, 0, 0], ["In", "4b", 0.5, 0.5, 0.5]], "relaxed_in": "PBE", "starting_structure": "a calculated one from the Materials Cloud three-dimensional crystals database, as copied in the data set Massive Atomic Diversity", "before_relaxation": {"space_group": "Fm-3m", "cell": {"a": 6.531}, "sites": [["Pd", "8c", 0.25, 0.25, 0.25], ["Zr", "4a", 0, 0, 0], ["In", "4b", 0.5, 0.5, 0.5]]}}, "values": {"volume_Å3_per_atom": 18.19, "density_g_per_cm3": 9.56, "formation_energy_eV_per_atom": -0.697, "band_gap_eV": 0.0, "magnetic_order": "none"}, "notes_on_the_results": {"notes": ["Relaxed Pd₂ZrIn: space group Fm-3m, 4 atoms in the primitive cell, 18.19 Å³ per atom, 9.56 g/cm³", "Neighbours: Pd has 4 Zr at 2.87 Å, 4 In at 2.87 Å and 6 Pd at 3.31 Å. Zr has 8 Pd at 2.87 Å and 6 In at 3.31 Å. In has 8 Pd at 2.87 Å and 6 Zr at 3.31 Å.", "Formation energy: −0.697 eV per atom, from fcc Pd (space group Fm-3m, ferromagnetic in PBE, unlike the real metal), hcp Zr (space group P6_3/mmc) and tetragonal In (space group I4/mmm).", "Magnetism: no moments. No lower state came from starting with parallel spins.", "Band gap (PBE): none, so it is a metal. The density of states at the Fermi level, averaged over about 0.1 eV, is 0.71 per eV per atom."]}, "run_times": {"this_calculation": ["VASP, PBE single point, 3 runs (4 atoms, light settings): from 14 s (7×7×7 k-mesh) to 32 s (7×7×7 k-mesh, spin-polarised) on 16 vCPUs (AMD EPYC), summing to 62 s.", "The learned potential PET-OMat, finite-difference Hessian to precondition DFT's relaxation, 2 runs (4 atoms): 7 to 10 s each on 4 vCPUs (Intel Xeon).", "VASP, PBE relaxation, 2 runs (4 atoms, 2 steps): 31 s (7×7×7 k-mesh) and 57 s (12×12×12 k-mesh) on 16 vCPUs (AMD EPYC).", "VASP, PBE single point with band energies (4 atoms, 9×9×9 k-mesh, bands at 68 k-points): 29 s on 16 vCPUs (AMD EPYC).", "Together these used 49 vCPU-minutes."]}}